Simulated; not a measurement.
{"formula": "GdOI", "space_group": "P4/nmm", "property": "altermagnetism and spin splitting", "method": {"name": "r²SCAN+rVV10", "program": "dft", "known_error": "Its classing of a given order agreed with a second analysis for all 137 antiferromagnets in our tests, so it is as sure as the calculated order and structure."}, "notes": ["In the calculated order, spins are opposed in all of the Gd–Gd pairs at 3.59 Å and in none at 3.96 Å. The real crystal's pattern can be another.", "The values leave out spin–orbit coupling.", "The remaining notes are on the crystal's structure and ground state.", "The gap in r²SCAN+rVV10 is typically 20 to 30% too narrow, by our tests.", "With spin–orbit coupling a gap in r²SCAN+rVV10 is usually too narrow, so it needn't be nearer the real one than the gap without.", "r²SCAN+rVV10 can choose the wrong magnetic order, or give one to a crystal that really has none."], "caution": "The crystal's structure or ground state is in some doubt; see the notes after the results.", "values": {"is_altermagnet": false, "largest_spin_moment_within_a_sphere_μB": 6.85}, "structure": {"origin_choice": 2, "cell": {"a": 3.964, "c": 9.193}, "sites": [["Gd", "2c", 0.25, 0.25, 0.122], ["O", "2a", 0.75, 0.25, 0], ["I", "2c", 0.25, 0.25, 0.6741]], "relaxed_in": "r²SCAN+rVV10", "starting_structure": "a calculated one from the Alexandria database"}, "ground_state": {"method": "r²SCAN+rVV10", "program": "dft", "energy_above_hull_meV_per_atom": 0, "magnetic_order": "antiferromagnetic"}, "notes_on_the_results": {"notes": ["It isn't an altermagnet, since an inversion takes one spin's atoms to the other's, which makes the two spins' bands the same at every k-point. None of the orders that were searched is one.", "The remaining notes are on the crystal's structure and ground state.", "Learned potentials relaxed some other structures of this formula and put them higher, and DFT didn't calculate them, so one may still be lower."]}}